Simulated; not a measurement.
{"formula": "DyPd2Si2", "space_group": "I4/mmm", "property": "surface energy and work function", "of": {"face": "(1 0 3)", "termination": "Pd, with Si at 0.26 Å beneath it as cut"}, "method": {"name": "r²SCAN on a slab", "program": "our DFT code", "known_error": "In our r²SCAN tests, work functions were 0.2 eV too low on average and up to 0.7 (37 faces of 16 crystals), and five elements' mean surface energies within 21% of measurement; compounds' are untested."}, "notes": ["The surface stress is rough: in our test on one face of a metal, it went from 0.8 to 1.9 N/m with the mesh and the thickness.", "The slab is bare and stoichiometric. A learned potential (PET-OMat) chose its cut and starting positions, from which r²SCAN relaxed it. A reconstruction may have been missed, and no other thickness was tried.", "The remaining notes are on the crystal's structure and ground state.", "Dy is calculated as trivalent, with its 4f electrons held in the core, so their moment and levels are left out. Its PAW file is pslibrary's, regenerated with an added f projector that was set by agreement with VASP."], "caution": "The crystal's structure or ground state is in some doubt; see the notes after the results.", "values": {"surface_energy_J_per_m2": 1.39, "work_function_eV": 4.16, "tensile_surface_stress_averaged_over_directions_N_per_m": 1.1, "outer_atoms_move_out_from_slab_middle_A": {"Pd": -0.27}}, "structure": {"cell": {"a": 4.129, "c": 9.902}, "sites": [["Dy", "2a", 0, 0, 0], ["Pd", "4d", 0, 0.5, 0.25], ["Si", "4e", 0, 0, 0.3831]], "relaxed_in": "r²SCAN", "starting_structure": "a calculated one from the Materials Project", "slab": {"atoms": 30, "thickness_A": 15.5, "surface_cell": {"a": 4.13, "b": 8.19, "gamma": 104.6}}}, "ground_state": {"method": "r²SCAN", "program": "our DFT code", "energy_above_hull_meV_per_atom": 0, "magnetic_order_without_4f_moments": "none"}, "notes_on_the_results": {"notes": ["The cut breaks 18.3 Dy–Pd (3.22 Å), 12.2 Dy–Si (3.14 Å), 6.1 Pd–Pd (2.92 Å), 6.1 Pd–Si (2.45 Å) and 3.1 Si–Si (2.32 Å) bonds per nm², for the two new faces together.", "The remaining notes are on the crystal's structure and ground state.", "Learned potentials relaxed some other structures of this formula and put them higher, and DFT didn't calculate them, so one may still be lower."]}, "run_times": {"this_property": ["The learned potential PET-OMat, first guess at the structure, which DFT may not use (5 atoms): 12 s on 4 vCPUs (AMD EPYC).", "The learned potential PET-OMat, screening and relaxations of candidate slabs, 4 runs (at most 112 atoms): from 30 s (1 face) to 2.5 min (12 faces) on 16 vCPUs (AMD EPYC), summing to 4.5 min.", "Our DFT code, r²SCAN relaxation in a fixed cell, 6 runs (cell with vacuum): from 11 s (15 atoms, 81 k-points, 4 steps) to 90 s (30 atoms, 45 k-points, 5 steps) on 16 vCPUs, summing to 5.3 min.", "Our DFT code, r²SCAN single point, 8 runs: from 22 s (10 atoms, 1,372 k-points) to 74 s (40 atoms, 84 k-points, cell with vacuum) on 16 vCPUs (AMD EPYC), summing to 6.4 min.", "Our DFT code, r²SCAN single point, 4 runs: from 18 s (5 atoms, 14×14×14 k-mesh) to 67 s (5 atoms, 2,548 k-points) on 4 vCPUs (AMD EPYC), summing to 3.1 min.", "Together these used 4.6 vCPU-hours.", "These runs were for 6 cuts of its faces together."]}}